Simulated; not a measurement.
{"formula": "Y2TiZnAs2O2", "space_group": "P-4m2", "property": "orbital make-up of the electronic states", "method": {"name": "r²SCAN, with Löwdin's projections of the states", "program": "our DFT code", "known_error": "In our tests on 61 crystals, our DFT code and VASP agreed within 0.05 eV on a centre and 1 point on a share nine times in ten, but another choice of orbitals often changes a share by 10 to 60% of itself, and typically moves a centre by 0.1 eV, or by 0.3 for an early metal's d and 0.7 for a metal's p."}, "notes": ["Our DFT code projects the states on free atoms' orbitals, made orthogonal by Löwdin's method, and our own script averages over energy, so counts and shares are approximate.", "A shell's centre is the mean energy of the middle 80% of its filled states, over all its element's atoms, and its marks are the means around their 10% and 90% points. Its count includes its share of the bonds, so a formally empty shell has one too.", "What a shell has below the lowest energy that is counted, as in the 2s bands of N, O and F, is left out, so its count can be short.", "In our tests against measurement (in arXiv:1505.05245 and arXiv:2007.11150), r²SCAN put the d states of Zn and Cd 1.6 to 3.2 eV too high.", "Energies are from the Fermi level, and states are counted down to −12 eV, or −17 for Zn 3d and As 4s. A shell may have gaps between its marks, so its centre is a mean and needn't be a level. Weight in a distant band can pull a mark far out, and the centre too.", "Densities of states are of both spins, and are converged to about 5%, except beside narrow peaks and in dips. Those at the Fermi level are averaged over about 0.1 eV, so beside a steep edge they take in its tail.", "The rest of the states lies in shells that aren't named, such as most elements' outer s, or in no orbital, as between the atoms. Most metals' empty p shells aren't projected on, so their neighbours' counts and shares take in part of that weight.", "The d shell of Y is wide enough to take in part of the neighbours' states, so its weight in the filled states and at the Fermi level can be too high."], "caution": "The crystal's structure or ground state is in some doubt; see the notes after the results.", "structure": {"cell": {"a": 3.943, "c": 8.87}, "sites": [["Y", "2g", 0, 0.5, 0.3786], ["Ti", "1a", 0, 0, 0], ["Zn", "1b", 0.5, 0.5, 0], ["As", "2g", 0, 0.5, 0.8185], ["O", "1c", 0.5, 0.5, 0.5], ["O", "1d", 0, 0, 0.5]], "relaxed_in": "r²SCAN", "starting_structure": "a calculated one from the Open Quantum Materials Database"}, "values": {"filled_shells": {"Y 4d": {"electrons_per_atom": 1.4, "centre_eV": -5.05, "lower_mark_eV": -6.5, "upper_mark_eV": -1.9}, "Ti 3d": {"electrons_per_atom": 3.0, "centre_eV": -2.17, "lower_mark_eV": -5.2, "upper_mark_eV": -0.2}, "Zn 3d": {"electrons_per_atom": 9.9, "centre_eV": -8.35, "lower_mark_eV": -8.5, "upper_mark_eV": -8.1}, "As 4s": {"electrons_per_atom": 1.6, "centre_eV": -11.98, "lower_mark_eV": -12.7, "upper_mark_eV": -8.2}, "As 4p": {"electrons_per_atom": 4.1, "centre_eV": -3.75, "lower_mark_eV": -6.2, "upper_mark_eV": -2.5}, "O 2p": {"electrons_per_atom": 4.9, "centre_eV": -5.09, "lower_mark_eV": -6.2, "upper_mark_eV": -3.7}}, "states_at_the_fermi_level_per_eV_per_atom": 0.38, "mean_states_per_eV_per_atom_in_ranges_from_the_fermi_level": {"−1.5 to 0 eV": 0.17, "−0.3 to 0 eV": 0.34, "0 to 0.3 eV": 0.47, "0 to 1.5 eV": 0.49}, "shares_at_the_fermi_level_percent": {"Ti 3d": 57, "As 4p": 16, "Y 4d": 12, "O 2p": 2, "Zn 3d": 1, "the rest": 12}, "states_at_the_fermi_level_per_eV_per_atom_of_its_element": {"Y 4d": 0.19, "Ti 3d": 1.75, "Zn 3d": 0.018, "As 4s": 0.003, "As 4p": 0.24, "O 2p": 0.031}}, "ground_state": {"method": "r²SCAN", "program": "our DFT code", "energy_above_hull_meV_per_atom": 108, "magnetic_order": "antiferromagnetic"}, "notes_on_the_results": {"notes": ["Within 1.5 eV of the Fermi level the density of states, per eV and atom and averaged over about 0.1 eV, is highest (0.65) at +0.35 eV. Unaveraged, it is under 0.002, as in a gap or a very light band, from about −2.17 to −1.07 eV.", "The remaining notes are on the crystal's structure and ground state.", "Only some starts reach its moments, and DFT often gives such a metal moments that the real one lacks, so this one's may not be real."]}, "run_times": {"this_property": ["Our DFT code, r²SCAN single point with density of states, 2 runs (16 atoms, 1,224-point k-mesh for the density of states, spin-polarised): 1.7 min (180 k-points) and 3.1 min (588 k-points) on 16 vCPUs (AMD EPYC)."]}}